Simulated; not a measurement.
{"formula": "La2Co2Al", "space_group": "C2/c", "property": "plasma frequency and Fermi velocity", "method": {"name": "r²SCAN", "program": "The DFT code and BoltzTraP2 26.3.1", "known_error": "In our tests on 28 metals, its plasma frequencies missed the measured ones by 13% in the median and were mostly too high, most of all in the magnets Fe and FeSn, at 1.7 and 2.6 times the measured."}, "notes": ["BoltzTraP2 interpolated the bands from 1020 irreducible k-points. The sums over the Fermi surface are at 300 K, without spin–orbit coupling. The plasma frequency is Drude's, unscreened. All electrons are taken to have one mean free path λ, which isn't calculated. Correlations that make electrons heavier are left out.", "These are the figures of the magnetic order that is given, and can change much with that order.", "The remaining notes are on the crystal's structure and ground state.", "r²SCAN puts the magnetic metals Cr, Fe and Co too low in energy beside many of their compounds, so one that has been made can seem unstable, most of all where that element is among its competing phases.", "r²SCAN can give a metal moments that are too large, or that the real one lacks, and can choose the wrong order."], "caution": "The crystal's structure or ground state is in some doubt; see the notes after the results.", "structure": {"cell": {"a": 9.517, "b": 5.791, "c": 7.835, "beta": 105.07}, "sites": [["La", "8f", 0.1448, 0.1465, 0.1481], ["Co", "8f", 0.1439, 0.3515, 0.5105], ["Al", "4e", 0, 0.6174, 0.25]], "relaxed_in": "r²SCAN", "starting_structure": "a calculated one from the Alexandria database"}, "values": {"plasma_frequency_eV": 1.78, "rms_fermi_velocity_1e5_m_per_s": 1.93, "resistivity_times_mean_free_path_1e-16_ohm_m2": 32.5, "lowest_plasma_frequency_eV": 1.59, "highest_plasma_frequency_eV": 1.98, "resistivity_times_mean_free_path_along_best_axis_1e-16_ohm_m2": 26.6, "resistivity_times_mean_free_path_along_worst_axis_1e-16_ohm_m2": 40.0}, "ground_state": {"method": "r²SCAN", "program": "dft", "energy_above_hull_meV_per_atom": 117, "magnetic_order": "antiferromagnetic"}, "notes_on_the_results": {"notes": ["The plasma frequency is 1.98 eV at 9° from [10−1], 1.75 at 21° from [101] and 1.59 along b, with a root mean square of 1.78. On their own k-mesh, these sums have 0.68 states per eV and atom at the Fermi level.", "The resistivity times λ is 26.6 × 10⁻¹⁶ Ω m² at 18° from a, 33.5 at 18° from the normal to the ab plane and 40.0 along b, with a harmonic mean of 32.5.", "The remaining notes are on the crystal's structure and ground state.", "Learned potentials relaxed some other structures of this formula and put them higher, and DFT didn't calculate them, so one may still be lower."]}, "run_times": {"this_property": ["r²SCAN single point with band energies, 9 runs (20 atoms, 250 k-points, spin-polarised): from 1.7 min (bands at 55 k-points) to 2.8 min (bands at 320 k-points) on 16 vCPUs (AMD EPYC), summing to 21 min.", "BoltzTraP2, band interpolation and Boltzmann transport, 4 runs (20 atoms, 26 bands): from 3 s (55 irreducible k-points) to 7 s (1,020 irreducible k-points) on 4 vCPUs (Intel Xeon), summing to 17 s.", "Together these used 5.6 vCPU-hours."]}}